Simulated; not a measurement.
{"step": "Ti(CH3)2Cp2* → Ti(CH3)2(Cp)* + (Cp)*", "covered_by": "I*, 10 in the cell, or 5.5 a nm²", "abbreviations": {"Cp": "cyclopentadienyl, C5H5"}, "face": "C54-TiSi₂(111)", "about": "Part of a network of reactions for the thermal atomic layer deposition of TiSi2 on itself. The slab was cut from the crystal at rev-vdW-DF2's lattice (a = 4.805, b = 8.267, c = 8.541 Å), and is 6.9 Å thick, with its lowest 42% of atoms held and Si outermost. In rev-vdW-DF2 it had the lowest surface energy of 26 endings of 9 low-index faces that aren't polar, each in its smallest cell, at chemical potentials midway between those of the film's equilibria with its two neighbouring solids. In rev-vdW-DF2's tests of this slab with Cl, CO and an adatom, a finer k-mesh than the energies' moved an energy of adsorption by up to 0.01 eV (1.1%), a wider cell (where the site was the same) by 0.006 eV (0.5%), and more held layers by 0.04 eV (3.5%), where the percentages are of those energies' mean size. The film is taken to be this form of the crystal, though it may grow in another, or be amorphous.", "method": "Plane-wave PAW DFT in our DFT code. rev-vdW-DF2 made the structures and vibrations, from starts that learned potentials proposed, and r²SCAN+rVV10, optB88-vdW and RPBE are single points on those structures. optB88-vdW is close kin to rev-vdW-DF2, so their agreement shows little. RPBE has no dispersion, so it binds large fragments too weakly, to the slab and to each other. A star marks what is adsorbed. Energies are electronic, with no zero-point energy unless they say so. PET-MAD ran with D3 dispersion. The slab is Ti32Si64, with its lowest 40 atoms held, in a cell of 1.82 nm² by 27.5 Å, with a dipole correction. Its k-mesh is 2×2 shifted for structures and 2×2 shifted for energies, which are extrapolated from a Gaussian smearing of 0.2 eV. Each energy had a search for lower electronic states. rev-vdW-DF2's also tested for a magnet, and the other methods have spin only where it found one. In a bond or a structure the slab's atoms are marked (s) and the layer's (l), and z is from the slab's highest atom under the layer alone. Atoms count as bonded within 1.22 times the sum of their covalent radii plus 0.1 Å, and hollows of different stacking aren't told apart. Wavenumbers are with the slab held still, so by the reduced mass the stretch of a bond to one of its atoms is too low, by up to about half where that atom is much the lighter. The layer is held still too, so the stretch of a heavy atom's bond to one of its light atoms can be several times too low. The layer's copies are spectators, and whatever the equation names is added to them. Every structure has that same count, which stay whole on the slab but are arranged anew, and its energy is taken against the layer alone, as its own search arranged it, which needn't be the lowest way. What is added can squeeze the spectators into the rest of a small cell, which can cost more than on a wide face at this coverage. Only a metal atom that is added, bare or in a complex, may bond to spectators, and not if one of its ligands is their like. Any other bond to one counts as another species, and so as another step. Whether such a layer would form, or last at a process's temperature, isn't tested here. Each reactant and product is at its lowest found, in a cell of its own with the whole layer. But Ti(CH3)2Cp2* was sought by landing the free molecule, so a lower form may lie behind a barrier. A path may pass through such a form, and the values still count from the given one.", "the_layer_alone_in_rev-vdW-DF2": {"copies_by_their_bonds": {"I to 1 Si and 1 Ti": 8, "I to 1 Si": 2}, "it_rebuilds_the_face": "It moves atoms of the slab by up to about 0.8 Å."}, "search": "The learned potential PET-MAD began 32 scans, tried tops in 144 further arrangements of the spectators, and refined the lowest. DFT tried 3 of its lowest paths, and a lower one may exist. Moves between sites, of the spectators too, are taken to be faster than the step.", "known_errors": ["Against 15 barriers of small molecules on Ru, Rh, Ir and NiAl, derived from measurements (three are those of functionals that match molecular beams, one of them RPBE), the mean absolute error was 0.41 eV (46% of the mean size) in rev-vdW-DF2, 0.50 (55%) in r²SCAN+rVV10, 0.35 (39%) in optB88-vdW and 0.16 (18%) in RPBE. On average rev-vdW-DF2 put the 7 from the gas 0.56 eV (77%) too low, the 5 splittings on the surface 0.29 eV (31%) too low and the 3 recombinations 0.28 eV (22%) too high. In rev-vdW-DF2, 29 differences between them of over 0.2 eV (0.87 on average) were 58% off, and 86% had the right sign. So rev-vdW-DF2 missed our pass mark (0.2 eV and 25%, with differences under 50% off and 85% right in sign). RPBE met it. Trends between faces are barely tested. No measured case had a halogen, a precursor or a large ligand, or was on Mo or a silicide.", "In all 26 whole reactions that were checked against tabulated enthalpies (of metal halides, carbonyls and RuO₄), all four methods put the way from the gaseous precursor to the film too far uphill, by a mean 1.6 to 1.9 eV a molecule (47% to 57% of the mean size). Their spread doesn't show this error, and how it's shared among the steps is unknown.", "That check is of clean faces. Among spectators only two values were checked, water's binding among O on Ru and CO's barrier to burning among O on Rh (with 0.44 of a layer, against the measured 0.5), and the mean absolute error was 0.18 eV (20% of the mean size) in rev-vdW-DF2, 0.33 (37%) in r²SCAN+rVV10, 0.18 (21%) in optB88-vdW and 0.27 (30%) in RPBE. These are too few for a pass.", "A lower arrangement may exist. A fragment that is no step's reactant has seldom had such a start.", "Of 161 random states and tops on covered faces, a search twice as long from another seed found one lower by over 0.1 eV for 29 (18%), by 1.12 eV at most, and only a higher one for 25. It found one for 1 of the 2 that had none.", "In 14 random cases with no spin in the narrower cells, VASP's r²SCAN+rVV10 gave the saddles' heights over their two ends within 0.008 eV of this program's on average (1.0% of their mean size), and 0.04 eV at worst."], "outcome": "The top is a saddle that was converged on DFT's forces, with a negative curvature along its mode. DFT relaxations from its two sides gave the structures before and after it. Those could stop at 0.05 eV/Å, so either may be a shelf and no true minimum. It's the highest point of a path of several stages, not all of which DFT followed.", "top_above_the_reactants_eV": {"covered": {"rev-vdW-DF2": 1.47, "r²SCAN+rVV10": 1.38, "optB88-vdW": 1.42, "RPBE": 2.07, "range": "0.69 eV, 44% of their mean size (0.09 eV without RPBE)"}, "clean": {"rev-vdW-DF2": 1.14, "r²SCAN+rVV10": 1.2, "optB88-vdW": 1.14, "RPBE": 1.54}}, "top_above_the_free_molecule_eV": {"covered": {"rev-vdW-DF2": 0.9, "r²SCAN+rVV10": 0.75, "optB88-vdW": 0.65, "RPBE": 2.5, "range": "1.85 eV, 154% of their mean size (0.25 eV without RPBE)", "signs": "agree"}, "clean": {"rev-vdW-DF2": 0.47, "r²SCAN+rVV10": 0.5, "optB88-vdW": 0.33, "RPBE": 1.91}}, "rise_of_the_top_from_the_clean_face_eV": {"rev-vdW-DF2": 0.43, "r²SCAN+rVV10": 0.25, "optB88-vdW": 0.32, "RPBE": 0.59, "range": "0.34 eV, 86% of their mean size (0.18 eV without RPBE)", "signs": "agree"}, "rates": {"about": "By transition-state theory, at kT/h over the highest in free energy of the top and the two sides, with no tunnelling, diffusion or count of equivalent paths. Where two fragments meet, a constant is per site, and is to be multiplied by both coverages. The adsorbate's atoms vibrate harmonically on a rigid slab, with imaginary modes and those under 50 cm⁻¹ raised to that, which understates the entropy of what is loosely bound. They leave out the layer's own vibrations and the entropy of its arrangements. The products apart have no energy here, so no rise to them is counted.", "°C": [200, 300, 400], "forward": {"rev-vdW-DF2_zero_point_change_to_the_top_eV": -0.08, "rev-vdW-DF2_prefactor_over_the_top_at_300_°C_per_s": "1.2e+12", "log10_rate_constant_per_s": {"rev-vdW-DF2": [-2.8, -0.1, 1.7], "r²SCAN+rVV10": [-1.9, 0.6, 2.3], "optB88-vdW": [-2.3, 0.3, 2.1], "RPBE": [-9.2, -5.5, -2.8], "range": [7.3, 6.1, 5.1], "range_without_RPBE": [0.9, 0.7, 0.6]}}, "from_the_gas": {"about": "Of an ideal gas that is trapped at every collision, and then either leaves or takes this step, on 15 sites a nm². It assumes a free way to where the path begins, which may be a ready hole in the layer, so the real chance may be orders of magnitude lower.", "collisions_per_site_and_s_at_10_Pa": [5600.0, 5100.0, 4700.0], "log10_chance_per_collision_if_the_way_in_is_free": {"rev-vdW-DF2": [-14.7, -12.9, -11.7], "r²SCAN+rVV10": [-13.1, -11.6, -10.5], "optB88-vdW": [-12.0, -10.7, -9.7], "RPBE": [-31.7, -27.0, -23.6], "range": [19.7, 16.3, 13.9], "range_without_RPBE": [2.7, 2.2, 2.0]}}}, "in_rev-vdW-DF2": {"apart": {"Ti(CH3)2Cp2*": "it lies clear of the slab"}, "along_the_path": {"before": {"eV_against_the_top_on_the_structures_mesh": -0.16, "parting_Ti1–C20_Å": 2.32, "bonded": "C to 1 Si; Ti to a spectator's I"}, "top": {"eV_against_the_top_on_the_structures_mesh": 0.0, "parting_Ti1–C20_Å": 3.06, "bonded": "C to 1 Si; Ti to a spectator's I"}, "after": {"eV_against_the_top_on_the_structures_mesh": -0.07, "parting_Ti1–C20_Å": 3.86, "bonded": "C to 1 Si; Ti to a spectator's I"}}, "at_the_top": {"bonds_to_the_slab_Å": {"C28–Si(s)": [2.01]}, "own_bonds_Å": {"Ti1–C2": 2.1, "Ti1–C6": 2.09, "Ti1–C10": 2.33, "Ti1–C12": 2.36, "C10–C12": 1.42, "Ti1–C14": 2.38, "C12–C14": 1.42, "Ti1–C16": 2.37, "C14–C16": 1.42, "Ti1–C18": 2.34, "C10–C18": 1.42, "C16–C18": 1.42, "C20–C22": 1.37, "C22–C24": 1.44, "C24–C26": 1.37, "C20–C28": 1.49, "C26–C28": 1.47}, "bader_charge_e": -0.04, "bader_charges_e": {"Ti1": 1.72, "C2": -0.4, "C6": -0.4, "C10": -0.12, "C12": -0.11, "C14": -0.12, "C16": -0.15, "C18": -0.15, "C20": -0.11, "C22": -0.03, "C24": -0.04, "C26": -0.06, "C28": -0.53}, "work_function_eV": {"the_layer_alone": 5.04, "with_it": 4.46}, "wavenumbers_cm-1": "38i 35 52 72 78 91 96 112 139 148 159 184 189 209 213 231 257 278 283 308 369 445 483 506 524 547 562 579 593 604 636 709 739 806 808 817 818 827 831 832 890 896 903 905 914 968 989 1009 1018 1033 1059 1061 1064 1094 1097 1110 1129 1170 1253 1265 1351 1361 1366 1367 1370 1373 1390 1406 1429 1431 1515 2879 2899 2953 2994 3000 3027 3057 3106 3111 3119 3119 3129 3131 3140 3150 3164", "to_the_nearest_spectators_Å": ["Ti1–I(l) 2.81", "H9–I(l) 2.89", "H27–I(l) 3.05"], "structure_Å": "Ti1 0.00 0.00 4.30; C2 1.42 0.00 5.86; H3 2.15 -0.74 5.47; H4 0.99 -0.39 6.79; H5 1.94 0.95 6.06; C6 -0.77 -1.81 5.01; H7 0.05 -2.53 4.80; H8 -0.98 -1.81 6.09; H9 -1.67 -2.13 4.47; C10 -0.86 1.78 5.55; H11 -0.37 2.09 6.46; C12 -1.90 0.82 5.43; H13 -2.34 0.24 6.25; C14 -2.26 0.72 4.07; H15 -3.00 0.03 3.64; C16 -1.45 1.61 3.33; H17 -1.48 1.75 2.25; C18 -0.58 2.27 4.24; H19 0.20 2.99 3.99; C20 2.47 1.34 3.10; H21 2.54 0.26 3.17; C22 3.09 2.24 3.93; H23 3.66 1.99 4.83; C24 2.93 3.57 3.40; H25 3.31 4.49 3.85; C26 2.20 3.49 2.24; H27 1.88 4.33 1.62; C28 1.88 2.08 1.95; H29 0.79 1.92 1.83; Si(s) 2.33 1.60 0.05; I(l) 0.43 -1.11 1.76; I(l) -2.09 -4.13 2.43; I(l) 1.79 7.29 2.35"}}, "notes": ["The two faces' tops are bound in unlike ways, so their difference includes a change of path.", "In RPBE the reactant lies above the free molecule at this structure, so barriers and rates from that state mean little there."], "notes_on_the_results": {"doubts": ["Ti(CH3)2Cp2*, with the layer, moves an atom of the slab by about 0.86 Å, so it doesn't simply lie on the face as that was cut."]}, "run_times": ["a search for a fragment's layers with the learned potential PET-MAD (116 atoms): 2,469 s on 16 vCPUs (AMD EPYC).", "anneals by molecular dynamics, and relaxations with a learned potential, and not DFT (106 atoms): 65 s on one shared H100.", "relaxations with a learned potential, and not DFT (106 atoms): 1 s on one shared H100.", "rev-vdW-DF2 relaxation of a slab in our DFT code, 5 runs (106 atoms): 100 to 226 s each on 16 vCPUs (AMD EPYC).", "rev-vdW-DF2 single point on a slab in our DFT code, with a search for lower electronic states, 4 runs (106 to 135 atoms): 34 to 493 s each on 16 vCPUs (AMD EPYC, Intel Xeon).", "a search for a fragment's poses with the learned potential PET-MAD (125 atoms): 930 s on 16 vCPUs (AMD EPYC).", "a search for a step's saddles with the learned potential PET-MAD, 2 runs (125 to 135 atoms): 2,560 to 3,972 s each on 16 vCPUs (AMD EPYC).", "a search for a fragment's poses among spectators with the learned potential PET-MAD (135 atoms): 1,396 s on 16 vCPUs (AMD EPYC).", "rev-vdW-DF2 search for a saddle and its ends in our DFT code, with the learned potential PET-MAD choosing the steps (135 atoms): 5,509 s on 16 vCPUs (Intel Xeon).", "r²SCAN+rVV10 single point on a slab in our DFT code, with a search for lower electronic states, 2 runs (106 to 135 atoms): 117 to 137 s each on 16 vCPUs (AMD EPYC).", "optB88-vdW single point on a slab in our DFT code, with a search for lower electronic states, 2 runs (106 to 135 atoms): 46 to 68 s each on 16 vCPUs (AMD EPYC).", "RPBE single point on a slab in our DFT code, with a search for lower electronic states, 2 runs (106 to 135 atoms): 28 to 45 s each on 16 vCPUs (AMD EPYC).", "rev-vdW-DF2 force constants of an adsorbate by finite differences in our DFT code, 5 runs (135 atoms): 757 to 1,673 s each on 16 vCPUs (AMD EPYC, Intel Xeon)."]}